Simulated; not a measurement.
{"formula": "CuTaO3F", "space_group": "P-1", "property": "band gap and magnetic moments under pressure", "method": {"name": "r²SCAN, from cells of slightly less and more volume with the shape and atoms relaxed, at 0 K", "program": "dft", "known_error": "In our tests of r²SCAN on nine mostly stiff crystals without moments, the gap's dE/d ln V was on average 1.0 eV from the measured one and its dE/dP 7 meV per GPa, though a soft crystal's error per GPa can be many times that, and those tests say nothing of a magnet's slopes."}, "notes": ["The slopes leave out spin–orbit coupling, which can change them.", "The remaining notes are on the crystal's structure and ground state.", "r²SCAN can choose the wrong magnetic order, or give one to a crystal that really has none."], "caution": "Some of these results are doubtful; see the notes after them.", "values": {"gap_slope_with_pressure_meV_per_GPa": 1.7, "gap_slope_with_log_volume_eV": -0.11, "least_direct_gap_slope_with_log_volume_eV": 0.24, "log_moment_slope_with_log_volume": 0.12, "hydrostatic_bulk_modulus_GPa": 67.5}, "structure": {"cell": {"a": 3.791, "b": 6.617, "c": 6.583, "alpha": 66.67, "beta": 86.54, "gamma": 81.37}, "sites": [["Cu", "2i", 0.2142, 0.3578, 0.1912], ["Ta", "2i", 0.2364, 0.1621, 0.781], ["O", "2i", 0.1773, 0.3944, 0.8886], ["O", "2i", 0.225, 0.3096, 0.4882], ["O", "2i", 0.2513, 0.9169, 0.144], ["F", "2i", 0.3335, 0.8535, 0.7586]], "relaxed_in": "r²SCAN", "starting_structure": "a calculated one from the Open Quantum Materials Database"}, "ground_state": {"method": "r²SCAN", "program": "dft", "energy_above_hull_meV_per_atom": 51, "band_gap_eV": 1.81, "band_gap_with_spin_orbit_eV": 1.8, "magnetic_order": "antiferromagnetic"}, "notes_on_the_results": {"notes": ["With 2% less and more volume (steps of 0.02 in ln V), and the shape and atoms relaxed, in the same magnetic order, the pressure changes by +1.47 and −1.23 GPa, which is a bulk modulus of 67.5 GPa. Each 1% of volume changes a by 0.21%, b by 0.66% and c by 0.02%, and the angles too.", "The r²SCAN gap changes by +1 meV when squeezed and by −4 meV when stretched, so dE/d ln V is −0.11 eV and dE/dP is 1.7 meV per GPa. The two sides differ, so that slope is rough.", "The least direct gap changes by −7 meV when squeezed and by +2 meV when stretched, so its dE/d ln V is 0.24 eV and its dE/dP is −3.5 meV per GPa. The two sides differ, so that slope is rough.", "The integral of the spin density's size, which is 0.18 μB per atom, changes by −0.26% when squeezed and by +0.22% when stretched, so d ln m/d ln V is 0.12.", "A slope of under 1 eV in the volume is within the method's error, so even its sign is unsure.", "The remaining notes are on the crystal's structure and ground state.", "Without a U, the gap in r²SCAN of a compound with moments on an open d shell can be several times too narrow."]}, "run_times": {"this_property": ["r²SCAN relaxation in a fixed cell, 9 runs (24 atoms, 150 k-points, spin-polarised): from 60 s (5 steps) to 89 s (6 steps) on 16 vCPUs (AMD EPYC), summing to 10 min.", "r²SCAN single point with band energies, 3 runs (24 atoms, 150 k-points, bands at 40 k-points, spin-polarised): 27 to 29 s each on 16 vCPUs (AMD EPYC), summing to 83 s.", "Together these used 3.2 vCPU-hours."]}}